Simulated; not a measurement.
{"formula": "ZrS2", "space_group": "R-3m", "property": "point defect", "of": {"defect": "S vacancy", "site": ["S", "6c", 0, 0, 0.2104]}, "method": {"name": "HSE06 supercell at one k-point, with the atoms held where r²SCAN+rVV10 left them after a search in PBEsol, and corrected for its size", "program": "VASP 6.6.1, with our DFT code for the band gap and the permittivities, and pydefect 0.10.1 for the correction", "known_error": "Seven anion vacancies' levels were 0.5 eV from measured ones on average."}, "notes": ["The remaining notes are on the crystal's structure and ground state.", "The gap in r²SCAN+rVV10 is typically 20 to 30% too narrow, by our tests."], "caution": "Some of these results are doubtful; see the notes after them.", "values": {"host_band_gap_eV": 1.63, "stable_charges": [2, 1, 0], "further_charges_may_be_stable": true, "transition_levels": [{"charges": "+2/+1", "above_valence_band_eV": null, "below_conduction_band_eV": null}, {"charges": "+1/0", "above_valence_band_eV": null, "below_conduction_band_eV": null}]}, "structure": {"cell": {"a": 3.676, "c": 35.553}, "sites": [["Zr", "6c", 0, 0, 0.0824], ["S", "6c", 0, 0, 0.2104], ["S", "6c", 0, 0, 0.3752]], "relaxed_in": "r²SCAN+rVV10", "starting_structure": "a calculated one from the Alexandria database"}, "ground_state": {"method": "r²SCAN+rVV10", "program": "our DFT code", "energy_above_hull_meV_per_atom": 0, "magnetic_order": "none"}, "notes_on_the_results": {"notes": ["Charges from +2 to 0 were calculated, in a supercell of 48 atoms whose images lie 9.7 Å apart. There, at one mean-value k-point, away from Γ, VASP relaxed six defect structures with PBEsol, and then, with r²SCAN+rVV10, the best at each charge that the defect held. A relaxation stops, often at its first step in the second functional, once it is predicted to gain under 4 meV more in the first or 8 meV in the second, and that gain is counted. One that runs out of steps may have up to 50 meV left. The size correction (after Kumagai and Oba) uses a static permittivity of 6 to 43 by axis. Of two sites it is on the one that is lowest at a charge of +2, by 0.02 eV in PBEsol. Its other charges were started only there, and on another site its levels may differ.", "VASP then ran HSE06 on three of the defect's structures and on the perfect cell, with the atoms held. Those are the states that were stable in r²SCAN or might become so, and the hybrid hasn't tested any other charge. The valence-band top is the perfect cell's highest level, moved by r²SCAN's step from its k-point to the true top, and the gap of 1.6 eV is HSE06's by our DFT code.", "A carrier is widely spread in the hybrid. In so small a cell its exchange with itself and the size correction then make its level too deep, so that isn't settled.", "As the Fermi level rises through the gap, the defect's charge goes from +2 to +1, then 0. (+2/+1) isn't settled, and came out 1.32 eV above the valence-band top and 0.31 eV below the conduction-band bottom. (+1/0) isn't settled: at a charge of 0, a further electron may well be held like the one before it, but this method can't show by how much. It isn't known whether the defect can turn negative.", "Counting from the valence-band top, the study from r²SCAN+rVV10's energies, in the same gap, has (+2/+1) at 1.50 eV; (+1/0) not settled.", "At a charge of +2, its 3 nearest Zr (at first 2.57 Å away) move about 0.35 Å outwards. At a charge of +1, with one unpaired electron and 85% of the atoms' spin on seven Zr, its 3 nearest Zr (at first 2.57 Å away) move about 0.35 Å outwards.", "At a charge of +1 a carrier has a wide orbital, which in so small a cell gains up to 0.12 eV too much by exchange with itself, so it may be bound that much less.", "These further numbers aren't settled. By HSE06's own states, at +2, +1 and 0, (+1/0) lies 0.01 eV inside the conduction band. The energy of so spread an electron depends on the cell. At its one k-point, the perfect crystal's lowest empty level lies 0.23 eV above the conduction-band bottom, and the electron gains up to 0.12 eV by exchange with itself."]}, "run_times": {"this_property": ["Our DFT code, r²SCAN single point, 2 runs (6 atoms): 6 s (100 k-points) and 7 s (338 k-points) on 4 vCPUs (AMD EPYC).", "Our DFT code, r²SCAN single point with band energies, 3 runs (6 atoms, 100 k-points): from 5 s (bands at 8 k-points) to 9 s (bands at 61 k-points) on 4 vCPUs (AMD EPYC), summing to 20 s.", "Our DFT code, HSE06 single point with band energies, 2 runs (6 atoms, 121 k-points): 61 s (bands at 1 k-point) and 64 s (bands at 2 k-points) on 16 vCPUs (Intel Xeon).", "Our DFT code, r²SCAN single point with band energies (6 atoms, 128 k-points, bands at 4 k-points): 9 s on 4 vCPUs (Intel Xeon).", "Our DFT code, r²SCAN DFPT Γ-point phonons, permittivity and Born charges with their ground state (6 atoms, 121 k-points, 392-point k-mesh for the density and further k-points of its own for the field's response): 33 s on 16 vCPUs (Intel Xeon).", "pydefect, finite-size charge corrections, 9 runs: 2 to 4 s each on 4 vCPUs, summing to 24 s.", "Its runs, timed or not, include those on the perfect crystal, and the semilocal search for the defect's structures."]}}